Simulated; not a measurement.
{"formula": "Ba7Sr5Mo4N16", "space_group": "P2_1", "property": "band gap", "method": {"name": "HSE06, without phonons or spin–orbit coupling, but for the values that name the coupling", "program": "dft", "known_error": "In our tests on 150 semiconductors to which it gave 1 to 4 eV, HSE06 missed the measured gap by 0.3 eV on average, and was up to about 1 eV too narrow in ionic ones."}, "notes": ["Coordinates of k are in the reciprocal axes of the conventional cell."], "structure": {"cell": {"a": 10.016, "b": 10.613, "c": 12.015, "beta": 90.1}, "sites": [["Ba", "2a", 0.0509, 0, 0.379], ["Ba", "2a", 0.054, 0.5018, 0.1168], ["Ba", "2a", 0.1228, 0.8022, 0.6436], ["Ba", "2a", 0.3743, 0.7432, 0.3524], ["Ba", "2a", 0.3774, 0.2446, 0.1466], ["Ba", "2a", 0.4391, 0.0455, 0.8841], ["Ba", "2a", 0.4441, 0.5441, 0.616], ["Sr", "2a", 0.1278, 0.3065, 0.863], ["Sr", "2a", 0.2173, 0.3953, 0.3945], ["Sr", "2a", 0.2169, 0.8973, 0.1049], ["Sr", "2a", 0.2833, 0.1491, 0.6057], ["Sr", "2a", 0.2824, 0.6486, 0.8967], ["Mo", "2a", 0.0428, 0.6764, 0.3813], ["Mo", "2a", 0.0472, 0.1752, 0.1119], ["Mo", "2a", 0.4497, 0.3685, 0.8842], ["Mo", "2a", 0.4531, 0.8681, 0.6157], ["N", "2a", 0.05, 0.5417, 0.827], ["N", "2a", 0.0559, 0.0475, 0.6837], ["N", "2a", 0.0679, 0.779, 0.9693], ["N", "2a", 0.0715, 0.2785, 0.5354], ["N", "2a", 0.1207, 0.7778, 0.2729], ["N", "2a", 0.1252, 0.2736, 0.2225], ["N", "2a", 0.1744, 0.6137, 0.4773], ["N", "2a", 0.1784, 0.1164, 0.0145], ["N", "2a", 0.3218, 0.4317, 0.9823], ["N", "2a", 0.3242, 0.9312, 0.5182], ["N", "2a", 0.3641, 0.2678, 0.7793], ["N", "2a", 0.3716, 0.7655, 0.7216], ["N", "2a", 0.4304, 0.2666, 0.4658], ["N", "2a", 0.4325, 0.7655, 0.0358], ["N", "2a", 0.4482, 0.4959, 0.3165], ["N", "2a", 0.4506, 0.9958, 0.1828]], "relaxed_in": "r²SCAN", "starting_structure": "a calculated one from the Materials Project"}, "values": {"band_gap_eV": 3.07, "gap_type": "indirect, but nearly direct", "valence_top_at": "Γ", "conduction_bottom_at": "zone-boundary point k = (0, 0, 0.5)", "least_direct_gap_eV": 3.09, "least_direct_gap_at": "Γ", "band_gap_with_spin_orbit_eV": 3.07}, "ground_state": {"method": "r²SCAN", "program": "dft", "energy_above_hull_meV_per_atom": 0, "band_gap_eV": 2.42, "magnetic_order": "none"}, "notes_on_the_results": {"notes": ["At their nearest, the two edges' k-points lie 0.26 Å⁻¹ apart.", "Spin–orbit coupling doesn't change the gap in r²SCAN on this structure, and so is taken not to change HSE06's."]}, "run_times": {"this_property": ["HSE06 single point with band energies (64 atoms, 4 k-points, bands at 6 k-points): 80 s on 32 vCPUs (AMD EPYC).", "r²SCAN+SOC single point with band energies (64 atoms, 8 k-points, with a search for the band edges over many further k-points): 25 min on 16 vCPUs (Intel Xeon).", "Together these used 7.3 vCPU-hours.", "Of these, the runs added for a study of the band edges with spin–orbit coupling (methods run: r²SCAN+SOC) used 6.6 vCPU-hours.", "A calculation may also rest on runs that weren't added for it."]}}